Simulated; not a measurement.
{"formula": "Ba2Ti3O8", "space_group": "C2/m", "property": "surface energy and band edges", "of": {"face": "(1 0 0)", "termination": "Ba, with O at 1.46 Å beneath it as cut"}, "method": {"name": "r²SCAN on a slab, with HSE06 for the band edges that are marked so", "program": "dft", "known_error": "In our tests on ten faces, ionisation energies were on average 0.4 eV off in HSE06 and 0.8 in r²SCAN, and up to 1.1 and 1.7 too low (MgO), and seven faces' affinities 0.3 and 0.4 eV off on average, and up to 0.9 and 1.2; the surface energy is untested."}, "notes": ["The cut breaks 18.7 Ba–O (2.63 to 2.80 Å) bonds per nm², for the two new faces together.", "The slab is bare and stoichiometric. A learned potential (PET-OMat) chose its cut and starting positions, from which r²SCAN relaxed it, with its middle held. A reconstruction may have been missed.", "The remaining notes are on the crystal's structure and ground state.", "In a wide-gap oxide of Ti, V, Nb, Ta, Mo or W, the gap in r²SCAN is typically 0 to 15% below the measured edge of absorption, by our tests."], "structure": {"cell": {"a": 12.451, "b": 6.184, "c": 5.179, "beta": 109.71}, "sites": [["Ba", "4i", 0.2776, 0, 0.8266], ["Ti", "2a", 0, 0, 0], ["Ti", "4h", 0, 0.264, 0.5], ["O", "4i", 0.09, 0, 0.3957], ["O", "4i", 0.4026, 0, 0.5192], ["O", "8j", 0.0881, 0.2157, 0.8802]], "relaxed_in": "r²SCAN", "starting_structure": "a calculated one from the Alexandria database", "slab": {"atoms": 39, "thickness_A": 17.6, "surface_cell": {"a": 5.18, "b": 6.18, "gamma": 90.0}}}, "values": {"surface_energy_J_per_m2": 0.75, "ionisation_energy_eV": 2.7, "electron_affinity_eV": -0.39, "ionisation_energy_hse06_eV": 3.35, "electron_affinity_hse06_eV": -0.97, "tensile_surface_stress_averaged_over_directions_N_per_m": 0.4, "outer_atoms_move_out_from_slab_middle_A": {"Ba": -0.26}}, "ground_state": {"method": "r²SCAN", "program": "dft", "energy_above_hull_meV_per_atom": 77, "magnetic_order": "none"}, "notes_on_the_results": {"notes": ["The slab's lowest empty level lies 0.6 eV below the crystal's conduction band. It isn't counted as a state of the face, since it is bound by under 0.7 eV, if at all, and so probably spreads into the vacuum."]}, "run_times": {"this_property": ["The learned potential PET-OMat, first guess at the structure, which DFT may not use (13 atoms): 12 s on 4 vCPUs (AMD EPYC).", "The learned potential PET-OMat, screening and relaxations of candidate slabs, 3 runs (at most 128 atoms): from 60 s (1 face) to 9.2 min (16 faces) on 16 vCPUs (AMD EPYC), summing to 11 min.", "r²SCAN relaxation in a fixed cell, 6 runs (cell with vacuum): from 14 s (26 atoms, 12 k-points, 6 steps) to 58 s (78 atoms, 6 k-points, 10 steps) on 16 vCPUs (AMD EPYC), summing to 2.7 min.", "r²SCAN single point, 5 runs (cell with vacuum): from 13 s (52 atoms, 4 k-points) to 26 s (78 atoms, 9 k-points) on 16 vCPUs (AMD EPYC), summing to 85 s.", "r²SCAN single point, 7 runs: from 12 s (13 atoms, 60 k-points) to 34 s (26 atoms, 16 k-points, cell with vacuum) on 4 vCPUs (AMD EPYC), summing to 2.2 min.", "r²SCAN single point with band energies, 3 runs (cell with vacuum): from 26 s (39 atoms, 16 k-points, bands at 22 k-points) to 59 s (78 atoms, 9 k-points, bands at 20 k-points) on 16 vCPUs (AMD EPYC), summing to 1.9 min.", "r²SCAN single point with band energies, 2 runs (13 atoms, bands at 1 k-point): 8 s (30 k-points) and 9 s (48 k-points) on 4 vCPUs (AMD EPYC).", "HSE06 single point with band energies (13 atoms, 30 k-points, bands at 6 k-points): 14 s on 16 vCPUs (AMD EPYC).", "HSE06 single point, 3 runs (cell with vacuum): from 23 s (26 atoms, 6 k-points) to 48 s (52 atoms, 4 k-points) on 16 vCPUs (AMD EPYC), summing to 97 s.", "Together these used 5.3 vCPU-hours.", "These runs were for 3 cuts of its faces together."]}}